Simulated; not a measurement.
{"formula": "Sc2Zr2O7", "space_group": "C2/m", "property": "relaxed structure and formation energy", "method": {"name": "r²SCAN", "program": "dft", "known_error": "On oxides and halides in our tests, it missed measured formation enthalpies by 0.07 eV per atom and volumes by 1% on average. Its competing phases and elements may have used one too. Put on one zero, their energies agreed within 0.13 meV per atom in nine of ten, but about one magnetic run in fifty ended in another state."}, "notes": ["A learned potential took the relaxation's first steps, and DFT finished it. No distortion of lower symmetry was looked for, except any that an order of spins or orbitals brings, so the crystal may be unstable against one.", "The hull is built from a list of measured and predicted phases of these elements, in the same method. Most of those were relaxed by a learned potential and then loosely by DFT, which in a few left the potential's cell as it was.", "In our tests the cohesive energies of 22 transition metals missed by 0.4 eV per atom on average, and a compound carries its elements' errors in proportion.", "A label such as O1 counts that element's sites, in the structure's order.", "The formation energy is relative to hcp Sc (ferromagnetic in r²SCAN, unlike the real metal; the moments lower that metal by about 40 meV per Sc atom), ω-Zr (lower in r²SCAN than its usual form) and O₂ molecules.", "Our list of phases has no other structure of this formula, so none was compared.", "The gap in r²SCAN is typically 20 to 30% too narrow, by our tests."], "values": {"formation_energy_eV_per_atom": -3.616, "energy_above_hull_meV_per_atom": 178, "cohesive_energy_eV_per_atom": 7.19, "band_gap_eV": 4.87, "gap_is_direct": false, "least_direct_gap_eV": 4.89, "density_g_per_cm3": 3.96, "volume_Å3_per_atom": 14.65, "magnetic_order": "none", "dimensions_of_bonding": 3, "is_polar": false, "nearest_neighbours_Å": {"Zr–O": 1.91, "Sc–O": 2.04}, "neighbours": {"Sc": "6 O (2 at 2.04, 2 at 2.18 and 2 at 2.28 Å)", "Zr": "5 O at 1.91 to 2.27 Å [ZrO₅ trigonal bipyramid]", "O1": "2 Zr at 1.91 Å (180° apart)", "O2": "2 Zr at 2.07 and 2.27 Å and 2 Sc at 2.18 Å", "O3": "1 Zr at 1.97 Å and 2 Sc at 2.04 and 2.28 Å"}, "shortest_distances_of_other_pairs_Å": {"Zr–Zr": 3.24, "Sc–Sc": 3.37, "Sc–Zr": 3.39}, "lowest_mixture_of_other_formulas": [{"formula": "ZrO2", "space_group": "P2_1/c", "share_of_atoms": 0.545, "formation_energy_eV_per_atom": -3.742, "structure_is_from": "the Materials Project"}, {"formula": "Sc2O3", "space_group": "Ia-3", "share_of_atoms": 0.455, "formation_energy_eV_per_atom": -3.857, "structure_is_from": "the Materials Project"}], "energy_above_that_mixture_meV_per_atom": 178}, "structure": {"cell": {"a": 6.707, "b": 8.922, "c": 5.479, "beta": 100.57}, "sites": [["Sc", "4g", 0, 0.3113, 0], ["Zr", "4i", 0.2578, 0, 0.3969], ["O", "2c", 0, 0, 0.5], ["O", "4i", 0.4442, 0, 0.7438], ["O", "8j", 0.2284, 0.1846, 0.1953]], "relaxed_in": "r²SCAN", "before_relaxation": {"source": "a calculated one from the Alexandria database", "space_group": "C2/m", "cell": {"a": 6.765, "b": 9.065, "c": 5.542, "beta": 101.13}, "sites": [["Sc", "4g", 0, 0.3124, 0], ["Zr", "4i", 0.2571, 0, 0.3938], ["O", "2c", 0, 0, 0.5], ["O", "4i", 0.444, 0, 0.7434], ["O", "8j", 0.2265, 0.1842, 0.1922]]}}, "notes_on_the_results": {"notes": ["Through its 6 O, Sc shares edges with 3 Sc and 2 Zr, and corners with 4 Zr. Through its 5 O, Zr shares edges with 2 Sc and 1 Zr, and corners with 4 Sc and 1 Zr (Zr–O–Zr 180°).", "The relaxed crystal is itself among the listed phases, one built by analogy.", "No moments survive from a start with parallel spins.", "The band gap is indirect, from the zone-boundary point k = (0, 1, 0.5) to Γ. The least direct gap lies at Γ. Here k is in the reciprocal axes of the conventional cell."]}, "run_times": {"relaxation_and_ground_state": ["The learned potential PET-MAD, first guess at the structure, which DFT may not use (11 atoms): 11 s on 4 vCPUs (AMD EPYC).", "r²SCAN single point, 2 runs (11 atoms): 13 s (64 k-points, spin-polarised) and 14 s (288 k-points) on 4 vCPUs (AMD EPYC).", "r²SCAN relaxation (11 atoms, 64 k-points, 6 steps): 16 s on 4 vCPUs (AMD EPYC).", "r²SCAN single point with band energies (11 atoms, 64 k-points, bands at 127 k-points): 7 s on 16 vCPUs (AMD EPYC).", "r²SCAN single point with band energies (11 atoms, 64 k-points, bands at 33 k-points): 14 s on 4 vCPUs (AMD EPYC).", "Together these used 6.4 vCPU-minutes."]}}